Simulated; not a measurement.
{"formula": "Hf4BN3", "space_group": "Pm-3m", "property": "electron–phonon coupling and superconductivity", "method": {"name": "Harmonic phonons and their coupling to the electrons by linear response in r²SCAN, without spin–orbit coupling, and then the isotropic Eliashberg equations, with an assumed μ* of 0.13, the conventional value (arXiv:cond-mat/9604124), which we take at the phonons' root mean square energy", "program": "dft", "known_error": "In our tests on 39 superconductors it gave 0.3 to 5.5 times the measured transition temperature, and typically 1.3 times, on 20 its λ was typically 1.5 times the value inferred from experiment, and a few metals that hardly superconduct, or don't, got transitions of up to 12 K."}, "notes": ["The mesh of phonons stands for a supercell 14 Å wide. The electrons' smearing of 0.4 eV, with which the phonons were calculated, can hide a weak charge-density wave. For the sums over the Fermi surface, the phonons and their coupling were interpolated onto a much denser mesh.", "Our own script gets the gap at 0 K, which is Δ and not 2Δ, from the isotropic transition by Mitrović's fit, the coherence length from that gap, and the penetration depth from λ and the plasma energy, as means over directions for a crystal without defects."], "caution": "Some of these results are doubtful; see the notes after them.", "structure": {"cell": {"a": 4.592}, "sites": [["Hf", "1a", 0, 0, 0], ["Hf", "3c", 0, 0.5, 0.5], ["B", "1b", 0.5, 0.5, 0.5], ["N", "3d", 0.5, 0, 0]], "relaxed_in": "r²SCAN", "starting_structure": "a calculated one, made by putting other elements into a structure from the Materials Project or the Crystallography Open Database and relaxing it with the learned potential PET-OMat"}, "values": {"electron_phonon_coupling_lambda": 0.6, "lambda_by_the_element_that_moves": {"Hf": 0.37, "B": 0.04, "N": 0.19}, "three_lowest_branches_share_of_lambda_percent": 30, "most_strongly_coupled_share_of_the_zone_that_gives_half_of_lambda_percent": 39, "superconducting_temperature_K": 4.0, "superconducting_temperature_at_other_mu_star_K": {"0.10": 6.0, "0.16": 2.5}, "superconducting_temperature_anisotropic_K": 4.6, "superconducting_temperature_by_mcmillans_formula_K": 5.0, "superconducting_temperature_by_allen_and_dynes_formula_K": 5.1, "superconducting_gap_meV": 0.62, "gap_spread_percent": 62, "london_penetration_depth_nm": 43, "coherence_length_nm": 160, "sommerfeld_coefficient_with_phonon_enhancement_mJ_per_K2_per_mol_of_formula_units": 7.9, "states_of_both_spins_at_fermi_level_per_eV_per_atom": 0.26, "plasma_energy_eV": 5.8, "root_mean_square_fermi_speed_1e6_m_per_s": 0.77, "coupling_weighted_logarithmic_mean_phonon_energy_meV": 26, "coupling_weighted_root_mean_square_phonon_energy_meV": 41, "lambda_times_mean_square_phonon_energy_meV2": 1000, "phonon_energy_below_which_half_of_lambda_lies_meV": 20, "highest_phonon_energy_meV": 86}, "ground_state": {"method": "r²SCAN", "program": "dft", "energy_above_hull_meV_per_atom": 0, "magnetic_order": "none"}, "notes_on_the_results": {"notes": ["The anisotropic transition temperature is from equations that let the gap vary over the Fermi surface, and follow the density of states away from the Fermi level. At a quarter of that temperature, the middle 90% of the states at the Fermi level have gaps of 0.43 to 0.84 meV, a spread of 62% of their mean.", "With an eighth of the points on the mesh for the Fermi surface, λ comes out 9% lower, and the transition 1.2 K lower. That is usually mostly the coarser mesh's own error, and no error bar. The full mesh's density of states is within 3% of the converged one. The phonons' own mesh wasn't refined. The phonons were calculated directly at none of the wavevectors that would double the primitive cell, so an instability there could be missed."]}, "run_times": {"this_property": ["r²SCAN single point, 2 runs (8 atoms): 4 s (5×5×5 k-mesh) and 25 s (11×11×11 k-mesh) on 4 vCPUs.", "r²SCAN relaxation (8 atoms, 500 k-points, 2 steps): 4 s on 4 vCPUs (AMD EPYC 9R45).", "r²SCAN DFPT electron–phonon coupling with its ground state, Boltzmann resistivity and Eliashberg equations (8 atoms, 6×6×6 k-mesh, 3×3×3 q-mesh, 18×18×18 fine k- and q-mesh): 29 min on 16 vCPUs (AMD EPYC).", "Together these used 7.7 vCPU-hours."]}}